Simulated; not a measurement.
{"series": "Interstitials at the 30° Shockley partial (Te core) in CdTe", "what_changes": "the defect", "about": "These values are gathered from the members' own records, and the series may have further members that aren't given here. A pair of members is compared in the methods that have both. The methods disagree on it if two put it in opposite orders, each by more than any stated margin, and it's otherwise too close to tell if one is within that margin. Signs are counted likewise. A percentage is null where the mean size is within the margin. Agreement between methods doesn't show that they're right.", "quantities": [{"quantity": "the binding energy at the best place found, with the Fermi level at mid-gap unless a note says otherwise, in eV (positive for attraction)", "methods_and_checks": ["Plane-wave PAW DFT, on periodic arrays of dislocations 1 to 4 nm apart. r²SCAN relaxed the structures, and the other methods are single points. This kind of calculation missed its small check against measurements. In Si, r²SCAN binds neutral O 44% and neutral B 90% more strongly than measured, and neutral Au 53% more weakly, though measurements average over sites. A weaker check of sites, mostly against images of nitride alloys, passed with 9 of 10: in eight cases in GaN, AlN and diamond (four from one experiment) r²SCAN puts the solute on the observed side of the core, as its size alone would, and in GaN it picks the dislocation that gathers more Al, but not the one that gathers more Mg. Binding energies in other hosts, and the charge levels, are unchecked."], "members": [{"member": "H", "note": "Its charge is +1 at the core and +1 in the perfect crystal. Its Fermi level is 57% of the way up the gap. Its record lists doubts.", "r²SCAN": 1.18, "HSE06": 1.23, "dielectric-dependent r²SCAN hybrid": 1.25}, {"member": "Li", "note": "Its charge is +1 at the core and +1 in the perfect crystal. Its Fermi level is 57% of the way up the gap. Its record lists doubts."}, {"member": "Na", "note": "Its charge is +1 at the core and +1 in the perfect crystal. Its Fermi level is 57% of the way up the gap. Its record lists doubts.", "r²SCAN": 0.79, "HSE06": 0.83, "dielectric-dependent r²SCAN hybrid": 0.84}, {"member": "Cl", "note": "Its charge is +1 at the core and −1 in the perfect crystal. Its Fermi level is 57% of the way up the gap. Its record lists doubts.", "r²SCAN": 1.46, "HSE06": 1.69, "dielectric-dependent r²SCAN hybrid": 1.45}, {"member": "Cu", "note": "Its charge is +1 at the core and +1 in the perfect crystal. Its Fermi level is 57% of the way up the gap. Its record lists doubts.", "r²SCAN": 1.2, "HSE06": 1.23, "dielectric-dependent r²SCAN hybrid": 1.25}, {"member": "Ag", "note": "Its charge is +1 at the core and +1 in the perfect crystal. Its Fermi level is 57% of the way up the gap. Its record lists doubts.", "r²SCAN": 1.13, "HSE06": 1.16, "dielectric-dependent r²SCAN hybrid": 1.19}]}]}